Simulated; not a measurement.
{"formula": "Ni4Cu4Zn", "space_group": "I4/mmm", "property": "plasma frequency and Fermi velocity", "method": {"name": "r²SCAN", "program": "The DFT code and BoltzTraP2 26.3.1", "known_error": "In our tests on 28 metals, its plasma frequencies missed the measured ones by 13% in the median and were mostly too high, most of all in the magnets Fe and FeSn, at 1.7 and 2.6 times the measured."}, "notes": ["BoltzTraP2 interpolated the bands from 684 irreducible k-points. The sums over the Fermi surface are at 300 K, without spin–orbit coupling. The plasma frequency is Drude's, unscreened. All electrons are taken to have one mean free path λ, which isn't calculated. Correlations that make electrons heavier are left out.", "These are the figures of the magnetic order that is given, and can change much with that order."], "caution": "The crystal's structure or ground state is in some doubt; see the notes after the results.", "values": {"plasma_frequency_eV": 4.04, "rms_fermi_velocity_1e5_m_per_s": 3.49, "resistivity_times_mean_free_path_1e-16_ohm_m2": 12.1, "lowest_plasma_frequency_eV": 3.38, "highest_plasma_frequency_eV": 4.33, "resistivity_times_mean_free_path_along_best_axis_1e-16_ohm_m2": 11.1, "resistivity_times_mean_free_path_along_worst_axis_1e-16_ohm_m2": 14.8}, "structure": {"cell": {"a": 7.463, "c": 3.582}, "sites": [["Ni", "8i", 0.3385, 0, 0], ["Cu", "8h", 0.3312, 0.3312, 0], ["Zn", "2a", 0, 0, 0]], "relaxed_in": "r²SCAN", "starting_structure": "a calculated one from the Alexandria database"}, "ground_state": {"method": "r²SCAN", "program": "dft", "energy_above_hull_meV_per_atom": 39, "magnetic_order": "antiferromagnetic"}, "notes_on_the_results": {"notes": ["The plasma frequency is 4.33 eV in the ab plane and 3.38 along c, with a root mean square of 4.04. On their own k-mesh, these sums have 0.57 states per eV and atom at the Fermi level.", "The resistivity times λ is 11.1 × 10⁻¹⁶ Ω m² in the ab plane and 14.8 along c, with a harmonic mean of 12.1.", "The remaining notes are on the crystal's structure and ground state.", "DFT often gives a metal weak moments that the real one lacks, so this one's may not be real."]}, "run_times": {"this_property": ["r²SCAN single point with band energies, 13 runs (18 atoms, 648 k-points, spin-polarised): from 41 s (bands at 135 k-points) to 3.8 min (bands at 160 k-points) on 16 vCPUs, summing to 16 min.", "BoltzTraP2, band interpolation and Boltzmann transport, 4 runs (18 atoms, 24 bands): from 10 s (54 irreducible k-points) to 16 s (684 irreducible k-points) on 4 vCPUs, summing to 55 s.", "Together these used 4.4 vCPU-hours."]}}